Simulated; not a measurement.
{"reaction": "Ta(NtBu)Me3 → Ta(NtBu)Me2 + Me", "what": "Loss of Me from (tert-butylimido)trimethyltantalum as a radical, in the gas", "ligands": {"NtBu": "tert-butylimido", "Me": "methyl"}, "about": "Each species is calculated as one uncharged molecule in vacuum, in its lowest form found, whatever its form in a real solid, liquid or vapour. Molecules are chosen to fill series, and some have never been made.", "series": ["Loss of Me from M(NtBu)Me3 as a radical, in the gas", "Loss of X from Ta(NtBu)X3 as a radical, in the gas", "Loss of Me from TaMe3Z (Z doubly bound) as a radical, in the gas"], "method": {"program": "The DFT code, in Gaussian basis sets, with all electrons and scalar relativity (X2C).", "structures": "Shapes, conformers and spins were searched with the learned potential OrbMol-v2. The lowest few of each spin were then relaxed in PBE0-D3(BJ), which also gave the harmonic vibrations. That used x2c-TZVPPall on C and H, and the energies' basis on other atoms.", "energies": "Single points on those structures, each with a search for lower electronic states, in x2c-TZVPPall (quadruple zeta from K on) with added diffuse functions, and with no counterpoise correction. Open shells are unrestricted, and so is a singlet where that lowers it. Each species has the spin that is lowest in ωB97M-V, which is the main method. ωB97M(2) is a double hybrid. Its second-order term can fail badly for a partly filled d shell, above all in the first row.", "CCSD(T)": "On restricted Hartree–Fock orbitals, in x2c-TZVPPall, plus MP2's change on going to x2c-QZVPPall with added diffuse functions. Hf to Hg instead have cc-pwCVTZ-PP and cc-pwCVQZ-PP, with core potentials. The valence is correlated, with any shells just under it, and the rest is frozen. It isn't extrapolated to a complete basis.", "thermal_terms": "An ideal gas at 1 bar, of rigid rotors with PBE0-D3(BJ)'s unscaled harmonic vibrations. The entropy of modes under about 100 cm⁻¹ is damped by Grimme's formula. Only one conformer counts, so entropies and free energies of floppy molecules are rough. All the methods share these terms, and the spin–orbit shift.", "charges_and_bond_orders": "Intrinsic charges and spin populations come from the DFT code's own form of intrinsic atomic orbitals, and bond orders are Wiberg–Mayer indices in similar orbitals.", "spin_orbit_coupling": "Its shift is that of self-consistent two-component PBE0, in a triple-zeta basis with spin–orbit core potentials on heavy atoms. A light degenerate radical has its first-order lowering instead, and a free F, Cl or Br atom has its hydride's shift plus that lowering (an atom's from the DFT code's built-in PBE atom)."}, "check_against_measurements": "On 30 measured transition metals' bond enthalpies (nearly all to F, Cl or methyl, and none of them to Zr or Hf), ωB97M-V is off by a mean of 18 kJ/mol (4.8%), and passes the marks that were set beforehand. Its changes between like molecules are 23% off, and 47 of the 49 clear ones have the right sign. The other methods' mean errors are PBE0-D3(BJ) 3.7%, r²SCAN-D4 6.2%, ωB97M(2) 5.3%, CCSD(T) 3.8% on 25. CCSD(T)'s leaves out 1 case with a free Cu atom or opposed spins, withheld by a rule made after this check showed that such values can be far off.", "check_of_the_search": "Of 139 random reactions that were searched again, with 2.5 times the effort and other random starts, 0 of 263 species and 2 of 32 saddles came out over 4 kJ/mol lower. The largest fall in a barrier was 41 kJ/mol (13%). The reaction enthalpies moved by a mean of 0.1 kJ/mol (0.04%). That leaves out 1 whose repeat hadn't ended.", "products_less_reactants": {"enthalpy_at_298_K_kJ_per_mol": {"ωB97M-V": 341.7, "PBE0-D3(BJ)": 333.3, "r²SCAN-D4": 320.6, "ωB97M(2)": 343.2, "CCSD(T)": 336.9}, "agreement": "The 5 values agree on its sign. They span 23 kJ/mol, or 7% of ωB97M-V's.", "its_parts_kJ_per_mol": {"ωB97M-V electronic energy": 353.3, "spin–orbit shift": -0.6, "PBE0-D3(BJ) zero-point energy": -14.6, "heating to 298 K": 3.7}, "PBE0-D3(BJ)_entropy_at_298_K_J_per_mol_K": 164, "ωB97M-V_Gibbs_energy_at_1_bar_kJ_per_mol": {"298 K": 293, "500 K": 258, "700 K": 224}, "D3(BJ)_dispersion's_part_of_PBE0's_value_kJ_per_mol": 9.3}, "the_broken_bond_in_PBE0-D3(BJ)": {"ligand": "Me", "distances_Å": {"Ta–C": 2.153}, "bond_order": 0.88, "relaxed_force_constant_N_per_m": 217, "ligand's_intrinsic_charge_e": -0.37, "ligand's_Bader_charge_e": -0.52, "electronic_energy_to_part_the_unrelaxed_fragments_kJ_per_mol": 388, "their_relaxation_afterwards_kJ_per_mol": {"the rest": -5, "the ligand": -38}}, "ceilings_on_the_rate": {"method": "A rough ceiling, as no path was searched: the equilibrium constant, times the rate at which the two products would rejoin if every collision of hard spheres 5 Å across did so, and at most kT/h. A barrier to rejoining, a change of spin or the need to line up makes the real rate lower, perhaps by powers of ten. It's the forward rate alone, in the high-pressure limit, so a small molecule at a reactor's pressure can be far slower, and a surface far faster. The rates aren't checked against measurements, and an error of 10 kJ/mol changes one 8-fold at 300 °C. The methods share their entropies, whose error can be tenfold too, and isn't in the spread.", "200 °C": {"log10_of_the_rate_per_s": {"ωB97M-V": -19.0, "PBE0-D3(BJ)": -18.1, "r²SCAN-D4": -16.7, "ωB97M(2)": -19.2, "CCSD(T)": -18.5}, "spread_across_methods_in_powers_of_ten": 2.5, "in_ωB97M-V": {"set_by": "the products' parting", "ΔH_kJ_per_mol": 341, "log10_of_the_prefactor_of_exp(−ΔH/RT)_per_s": 18.6}}, "300 °C": {"log10_of_the_rate_per_s": {"ωB97M-V": -12.5, "PBE0-D3(BJ)": -11.7, "r²SCAN-D4": -10.5, "ωB97M(2)": -12.6, "CCSD(T)": -12.0}, "spread_across_methods_in_powers_of_ten": 2.1, "in_ωB97M-V": {"set_by": "the products' parting", "ΔH_kJ_per_mol": 340, "log10_of_the_prefactor_of_exp(−ΔH/RT)_per_s": 18.6}}, "400 °C": {"log10_of_the_rate_per_s": {"ωB97M-V": -7.8, "PBE0-D3(BJ)": -7.2, "r²SCAN-D4": -6.2, "ωB97M(2)": -8.0, "CCSD(T)": -7.5}, "spread_across_methods_in_powers_of_ten": 1.8, "in_ωB97M-V": {"set_by": "the products' parting", "ΔH_kJ_per_mol": 339, "log10_of_the_prefactor_of_exp(−ΔH/RT)_per_s": 18.5}}}, "species": [{"species": "Ta(NtBu)Me3", "name": "(tert-butylimido)trimethyltantalum", "formula": "C7H18NTa", "spin": "singlet", "starts_relaxed": {"by the learned potential": 32, "by DFT, until clearly higher": 2}, "in_PBE0-D3(BJ)": {"bonds_to_the_centre": [{"ligand": "NtBu", "count": 1, "distances_Å": {"Ta–N": 1.751}, "bond_order": 2.18, "relaxed_force_constant_N_per_m": 779, "ligand's_intrinsic_charge_e": -0.32}, {"ligand": "Me", "count": 3, "distances_Å": {"Ta–C": 2.153}, "bond_order": 0.88, "relaxed_force_constant_N_per_m": 217, "ligand's_intrinsic_charge_e": -0.37}], "angles_degrees": {"C–Ta–C": [112], "C–Ta–N": [106]}, "centre's_charge_e": {"intrinsic": 1.43, "Bader": 2.37}, "dipole_moment_D": 0.47, "highest_filled_level_eV": -6.93, "orbital_gap_eV": 6.19, "zero_point_energy_kJ_per_mol": 602.6, "entropy_at_298_K_J_per_mol_K": 518, "strongest_harmonic_infrared_bands_[cm⁻¹,km/mol]": [[553, 98], [1189, 70], [1355, 339], [3046, 79], [3129, 84]], "atoms_Å": "Ta 0.000 0.000 0.000; C 3.764 1.034 0.618; C 2.562 1.877 0.195; C 2.301 2.969 1.231; C 2.822 2.507 -1.173; N 1.409 1.034 0.108; H 3.578 0.568 1.587; H 4.661 1.652 0.695; H 3.948 0.244 -0.113; H 1.434 3.565 0.942; H 2.103 2.525 2.208; H 3.165 3.632 1.319; H 3.699 3.157 -1.139; H 2.993 1.730 -1.920; H 1.961 3.101 -1.485; C -1.694 1.305 -0.249; H -1.617 1.913 -1.155; H -1.801 1.997 0.593; H -2.618 0.714 -0.317; C 0.309 -1.273 -1.708; H 0.431 -0.699 -2.632; H -0.552 -1.942 -1.838; H 1.203 -1.894 -1.596; C -0.083 -1.108 1.844; H 0.820 -1.707 2.004; H -0.187 -0.448 2.711; H -0.943 -1.792 1.837"}}, {"species": "Ta(NtBu)Me2", "name": "(tert-butylimido)dimethyltantalum", "formula": "C6H15NTa", "spin": "doublet", "⟨S²⟩_in_ωB97M-V": 0.754, "starts_relaxed": {"by the learned potential": 32, "by DFT, until clearly higher": 2}, "in_PBE0-D3(BJ)": {"bonds_to_the_centre": [{"ligand": "NtBu", "count": 1, "distances_Å": {"Ta–N": 1.748}, "bond_order": 2.22, "relaxed_force_constant_N_per_m": 777, "ligand's_intrinsic_charge_e": -0.32}, {"ligand": "Me", "count": 2, "distances_Å": {"Ta–C": 2.145}, "bond_order": 0.87, "relaxed_force_constant_N_per_m": 203, "ligand's_intrinsic_charge_e": -0.38}], "angles_degrees": {"C–Ta–C": [119], "C–Ta–N": [109]}, "centre's_charge_e": {"intrinsic": 1.08, "Bader": 1.87}, "centre's_intrinsic_spin_population": 1.07, "dipole_moment_D": 0.75, "highest_filled_level_eV": -5.15, "orbital_gap_eV": 3.6, "zero_point_energy_kJ_per_mol": 509.8, "entropy_at_298_K_J_per_mol_K": 487, "strongest_harmonic_infrared_bands_[cm⁻¹,km/mol]": [[1179, 49], [1348, 320], [3046, 80], [3129, 82], [3134, 71]], "atoms_Å": "Ta 0.000 0.000 0.000; C 3.648 1.516 -0.490; C 2.696 1.522 0.706; C 2.287 2.955 1.039; C 3.374 0.879 1.915; N 1.524 0.770 0.374; H 3.165 1.965 -1.359; H 3.930 0.493 -0.744; H 4.554 2.082 -0.264; H 1.596 2.965 1.884; H 3.162 3.556 1.297; H 1.789 3.415 0.184; H 3.654 -0.151 1.689; H 2.696 0.872 2.770; H 4.276 1.432 2.191; C -0.817 0.910 -1.762; H -0.464 0.276 -2.596; H -0.524 1.935 -1.989; H -1.913 0.855 -1.759; C -1.184 -0.084 1.786; H -0.993 0.659 2.560; H -0.967 -1.076 2.222; H -2.256 -0.068 1.546"}}, {"species": "Me", "name": "methyl radical", "formula": "CH3", "smiles": "[CH3]", "spin": "doublet", "⟨S²⟩_in_ωB97M-V": 0.753}], "run_times": ["search over shapes, conformers and spins, with the learned potential OrbMol-v2, 3 runs (4 to 27 atoms): 14 to 233 s each on 4 vCPUs (AMD EPYC, Intel Xeon).", "PBE0-D3(BJ) relaxations and vibrations, in the DFT code (27 atoms): 259 s on 16 vCPUs (AMD EPYC).", "single points in four functionals, with PBE0's charges and bond orders, in the DFT code (27 atoms): 173 s on 16 vCPUs (AMD EPYC).", "PBE0-D3(BJ) relaxations and vibrations, in the DFT code (23 atoms): 1,144 s on 8 vCPUs (AMD EPYC).", "single points in four functionals, with PBE0's charges and bond orders, in the DFT code (23 atoms): 469 s on 8 vCPUs (AMD EPYC).", "PBE0-D3(BJ) relaxations and vibrations, in the DFT code (4 atoms): 14 s on 4 vCPUs (Intel Xeon).", "single points in four functionals, with PBE0's charges and bond orders, in the DFT code (4 atoms): 15 s on 4 vCPUs (AMD EPYC).", "PBE0 single points without and with spin–orbit coupling, in the DFT code, 2 runs (23 to 27 atoms): 29 to 134 s each on 8 vCPUs (AMD EPYC).", "CCSD(T) in a triple-zeta basis, and MP2 in a quadruple-zeta one, in the DFT code, 2 runs (23 to 27 atoms): 36 to 74 s each on one H200.", "PBE0 single points without and with spin–orbit coupling, in the DFT code (4 atoms): 3 s on 4 vCPUs (AMD EPYC).", "CCSD(T) in a triple-zeta basis, and MP2 in a quadruple-zeta one, in the DFT code (4 atoms): 4 s on 4 vCPUs (AMD EPYC).", "PBE0-D3(BJ) single points of the two unrelaxed fragments, in the DFT code (23 atoms): 40 s on 8 vCPUs (AMD EPYC)."]}